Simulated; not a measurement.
{"formula": "Mg3Sb2", "space_group": "P-3m1", "property": "band gap under pressure", "method": {"name": "r²SCAN+rVV10, from cells of slightly less and more volume with the shape and atoms relaxed, at 0 K", "program": "dft", "known_error": "In our tests of r²SCAN on nine mostly stiff crystals without moments, the gap's dE/d ln V was on average 1.0 eV from the measured one and its dE/dP 7 meV per GPa, though a soft crystal's error per GPa can be many times that."}, "notes": ["The slopes leave out spin–orbit coupling, which can change them.", "The remaining notes are on the crystal's structure and ground state.", "A real form can lie above another if it is made at high pressure or temperature. DFT can also misrank two forms, as r²SCAN puts rutile above anatase, and hcp Co above bcc.", "Without spin–orbit coupling, a narrow gap in r²SCAN+rVV10 of a compound of Sb, Te, Hg or Tl can be too wide as well as too narrow.", "With spin–orbit coupling a gap in r²SCAN+rVV10 is usually too narrow, so it needn't be nearer the real one than the gap without."], "caution": "Some of these results are doubtful; see the notes after them.", "values": {"gap_slope_with_pressure_meV_per_GPa": -30.1, "gap_slope_with_log_volume_eV": 1.42, "least_direct_gap_slope_with_log_volume_eV": null, "hydrostatic_bulk_modulus_GPa": 47.3}, "measured": ["The measured bulk modulus is 38 GPa, by high-pressure x-ray diffraction, on a powder (Peng, thesis, 2021).", "A bulk modulus that is fitted to volumes under pressure depends on how fast the fit lets it rise with pressure, and can be off by several per cent. At room temperature it also tends to lie below its value at 0 K.", "Measured: bulk modulus 38 GPa (trigonal CaAl2Si2-type, 300 K, equation of state fit to powder XRD).", "Measured: bulk modulus 36.4 GPa (resonant ultrasound spectroscopy)."], "structure": {"cell": {"a": 4.554, "c": 7.216}, "sites": [["Mg", "1a", 0, 0, 0], ["Mg", "2d", "1/3", "2/3", 0.3666], ["Sb", "2d", "1/3", "2/3", 0.7721]], "relaxed_in": "r²SCAN+rVV10", "starting_structure": "a measured one from the Crystallography Open Database"}, "ground_state": {"method": "r²SCAN+rVV10", "program": "dft", "energy_above_hull_meV_per_atom": 7, "band_gap_eV": 0.56, "band_gap_with_spin_orbit_eV": 0.44, "magnetic_order": "none"}, "notes_on_the_results": {"notes": ["With 2% less and more volume (steps of 0.02 in ln V), and the shape and atoms relaxed, the pressure changes by +0.99 and −0.91 GPa, which is a bulk modulus of 47.3 GPa. Each 1% of volume changes a by 0.31% and c by 0.37%.", "The r²SCAN+rVV10 gap changes by −30 meV when squeezed and by +27 meV when stretched, so dE/d ln V is 1.42 eV and dE/dP is −30.1 meV per GPa.", "The least direct gap changes by +7 meV when squeezed and by −25 meV when stretched. Those make no single slope. The squeezed side alone gives a dE/d ln V of −0.37 eV and the stretched side −1.27, and neither counts as a result.", "The remaining notes are on the crystal's structure and ground state.", "The crystal lies 7 meV per atom above another structure of this formula, one from the Materials Project in space group Ia-3."]}, "run_times": {"this_property": ["r²SCAN+rVV10 relaxation in a fixed cell, 5 runs (5 atoms, 320 k-points): from 7 s (1 step) to 13 s (3 steps) on 4 vCPUs (AMD EPYC), summing to 46 s.", "r²SCAN+rVV10 single point with band energies, 3 runs (5 atoms, 240 k-points, bands at 48 k-points): 6 to 7 s each on 4 vCPUs (AMD EPYC), summing to 20 s.", "Together these used 4.4 vCPU-minutes."]}}